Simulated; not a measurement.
{"formula": "C13H22O4", "space_group": "P-1", "property": "effective masses", "method": {"name": "r²SCAN+rVV10 without spin–orbit coupling or phonons, as the bare bands' conductivity masses, averaged over each edge's carriers at 300 K", "program": "The DFT code and BoltzTraP2 26.3.1"}, "notes": ["A carrier's mass is the harmonic mean over directions.", "The distance to the next band is the least at one k-point, among the states within 0.1 eV of the edge.", "A density-of-states mass gives the effective density of states at 300 K, and can lie under the conductivity mass where a band isn't parabolic.", "Values are capped at 50 mₑ. A heavier mass is only rough, and the interpolation's noise can make it far too light.", "Coordinates of k are in the reciprocal axes of the conventional cell.", "The remaining notes are on the crystal's structure and ground state.", "In a crystal of molecules, the gap in r²SCAN+rVV10 was typically 35 to 45% narrower than by G₀W₀ in our tests."], "caution": "Some of these results are doubtful; see the notes after them.", "structure": {"cell": {"a": 5.324, "b": 9.75, "c": 12.297, "alpha": 92.03, "beta": 94.9, "gamma": 103.15}, "sites": [["C", "2i", 0.0553, 0.1304, 0.2651], ["C", "2i", 0.0604, 0.9795, 0.2928], ["C", "2i", 0.1034, 0.7414, 0.2145], ["C", "2i", 0.103, 0.8942, 0.1919], ["C", "2i", 0.1222, 0.6499, 0.1122], ["C", "2i", 0.1374, 0.3442, 0.7364], ["C", "2i", 0.2053, 0.4865, 0.8017], ["C", "2i", 0.2184, 0.66, 0.3863], ["C", "2i", 0.2796, 0.5152, 0.3839], ["C", "2i", 0.3035, 0.2029, 0.2175], ["C", "2i", 0.3362, 0.7454, 0.4909], ["C", "2i", 0.354, 0.1179, 0.1188], ["C", "2i", 0.3549, 0.9667, 0.1458], ["H", "2i", 0.0159, 0.3762, 0.0393], ["H", "2i", 0.0272, 0.1905, 0.3382], ["H", "2i", 0.059, 0.1094, 0.8705], ["H", "2i", 0.1103, 0.8711, 0.7949], ["H", "2i", 0.1191, 0.0714, 0.6733], ["H", "2i", 0.2197, 0.9823, 0.3561], ["H", "2i", 0.198, 0.4566, 0.4516], ["H", "2i", 0.2019, 0.4567, 0.3069], ["H", "2i", 0.2032, 0.1174, 0.0522], ["H", "2i", 0.2393, 0.5758, 0.7498], ["H", "2i", 0.2668, 0.6871, 0.5607], ["H", "2i", 0.3007, 0.2941, 0.74], ["H", "2i", 0.2825, 0.8468, 0.4934], ["H", "2i", 0.293, 0.3089, 0.1947], ["H", "2i", 0.3224, 0.6535, 0.0952], ["H", "2i", 0.3754, 0.4945, 0.8604], ["H", "2i", 0.3835, 0.9071, 0.0727], ["H", "2i", 0.4667, 0.2148, 0.2807], ["H", "2i", 0.4891, 0.5268, 0.3935], ["H", "2i", 0.4532, 0.2379, 0.5038], ["H", "2i", 0.5167, 0.9658, 0.207], ["H", "2i", 0.4613, 0.8307, 0.911], ["O", "2i", 0.0173, 0.5084, 0.1407], ["O", "2i", 0.0255, 0.3139, 0.9761], ["O", "2i", 0.0544, 0.3504, 0.6241], ["O", "2i", 0.3118, 0.7358, 0.2944]], "relaxed_in": "r²SCAN+rVV10", "starting_structure": "a measured one from the Crystallography Open Database"}, "values": {"electron_mass_mₑ": 2.5, "electron_masses_by_direction_mₑ": {"at 24° from [11−1]": 1.5, "at 12° from [1−10]": 2.4, "at 12° from [111]": 11}, "electron_density_of_states_mass_mₑ": 2.7, "effective_density_of_conduction_states_at_300_K_per_cm3": 1.1e+20, "conduction_bottom_at": "Γ", "distance_to_the_next_conduction_band_eV": 0.01, "hole_mass_mₑ": 15, "hole_masses_by_direction_mₑ": {"at 9° from a": 8.4, "along [111]": 15, "at 16° from [01−1]": "over 50"}, "hole_density_of_states_mass_mₑ": 7.2, "effective_density_of_valence_states_at_300_K_per_cm3": 4.8e+20, "valence_top_at": "zone-boundary point k = (0.5, 0, 0)", "distance_to_the_next_valence_band_eV": 0.09}, "ground_state": {"method": "r²SCAN+rVV10", "program": "dft", "energy_above_hull_meV_per_atom": 135, "magnetic_order": "none"}, "notes_on_the_results": {"notes": ["Holes, whose edge lies at the zone-boundary point k = (0.5, 0, 0): 8.39 mₑ at 9° from a, 15.1 along [111] and 56 at 16° from [01−1], with a harmonic mean of 14.8. Their density-of-states mass, with all bands and valleys, is 7.19 mₑ. At the edge's own wavevector, the next band lies 0.16 eV lower. Among the states within 0.1 eV of the edge, that vertical distance falls to about 0.09 eV."], "on_the_method": {"known_error": "We have no test on crystals of molecules or on bands as narrow as its holes', whose masses depend strongly on the functional, and whose real carriers often hop as small polarons."}}, "run_times": {"this_property": ["r²SCAN+rVV10 single point with band energies, 6 runs (78 atoms, 16 k-points): from 16 s (bands at 50 k-points) to 69 s (bands at 268 k-points) on 16 vCPUs, summing to 4.2 min.", "BoltzTraP2, band interpolation and Boltzmann transport (78 atoms, 5 bands, 606 irreducible k-points): 21 s on 4 vCPUs (Intel Xeon).", "Together these used 68 vCPU-minutes."]}}